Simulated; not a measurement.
{"formula": "Ni5Te4", "space_group": "I4/m", "property": "relaxed structure and formation energy", "method": {"name": "r²SCAN", "program": "dft", "known_error": "On magnetic metals in our tests, it missed measured formation enthalpies by 0.08 eV per atom and volumes by 2% on average. Its competing phases and elements may have used any of our builds. Put on one zero, their energies agreed within 0.13 meV per atom in nine of ten, but about one magnetic run in fifty ended in another state."}, "notes": ["A learned potential took the relaxation's first steps, and DFT finished it. No distortion of lower symmetry was looked for, except any that an order of spins or orbitals brings, so the crystal may be unstable against one.", "The values with spin–orbit coupling rest on a further run, with no atom moved and the spins started along c. All the others leave it out.", "The hull is built from a list of measured and predicted phases of these elements, in the same method. Most of those were relaxed by a learned potential and then loosely by DFT, which in a few left the potential's cell as it was.", "In our tests the cohesive energies of 22 transition metals missed by 0.4 eV per atom on average, and a compound carries its elements' errors in proportion.", "The states at the Fermi level are averaged over about 0.1 eV.", "A label such as Ni1 counts that element's sites, in the structure's order.", "The formation energy is relative to ferromagnetic fcc Ni and trigonal Te."], "caution": "Some of these results are doubtful; see the notes after them.", "values": {"formation_energy_eV_per_atom": -0.12, "energy_above_hull_meV_per_atom": 57, "cohesive_energy_eV_per_atom": 3.71, "band_gap_eV": 0.0, "states_at_fermi_level_per_eV_per_atom": 0.71, "unenhanced_sommerfeld_coefficient_mJ_per_K2_per_mol_of_atoms": 1.68, "density_g_per_cm3": 8.15, "volume_Å3_per_atom": 18.2, "magnetic_order": "antiferromagnetic", "kind_of_order_is_decided_in_this_method": false, "net_moment_μB_per_formula_unit": 0.0, "formation_energy_with_spin_orbit_eV_per_atom": -0.112, "band_gap_with_spin_orbit_eV": 0.0, "states_at_fermi_level_with_spin_orbit_per_eV_per_atom": 0.73, "dimensions_of_bonding": 3, "is_polar": false, "nearest_neighbours_Å": {"Ni–Te": 2.57}, "neighbours": {"Ni1": "4 Te at 2.57 Å and 8 Ni at 2.66 Å", "Ni2": "5 Te (1 at 2.59 and 4 at 2.64 Å) and 4 Ni (2 at 2.62 and 2 at 2.66 Å)", "Te": "6 Ni (1 at 2.57, 1 at 2.59 and 4 at 2.64 Å)"}, "lowest_mixture_of_other_formulas": [{"formula": "Ni3Te2", "space_group": "R32", "share_of_atoms": 0.741, "formation_energy_eV_per_atom": -0.162, "structure_is_by_analogy": true}, {"formula": "Ni3Te4", "space_group": "Fd-3m", "share_of_atoms": 0.259, "formation_energy_eV_per_atom": -0.221, "structure_is_by_analogy": true}], "energy_above_that_mixture_meV_per_atom": 57}, "structure": {"cell": {"a": 9.257, "c": 3.822}, "sites": [["Ni", "2a", 0, 0, 0], ["Ni", "8h", 0.3237, 0.406, 0], ["Te", "8h", 0.0813, 0.2657, 0]], "relaxed_in": "r²SCAN", "before_relaxation": {"source": "a calculated one from the Open Quantum Materials Database", "space_group": "I4/m", "cell": {"a": 9.203, "c": 3.865}, "sites": [["Ni", "2a", 0, 0, 0], ["Ni", "8h", 0.3313, 0.3962, 0], ["Te", "8h", 0.0785, 0.2709, 0]]}}, "notes_on_the_results": {"notes": ["Through its 4 Te, Ni1 shares edges with 8 Ni, and corners with 4 Ni (Ni–Te–Ni 137°). Through its 5 Te, Ni2 shares edges with 8 Ni, and corners with 9 Ni (Ni–Te–Ni 123 to 137°).", "Another structure of this formula, one from our own calculations in space group Immm, lies 47 meV per atom below the crystal. That structure has a formation energy of −0.167 eV per atom and 19.4 Å³ per atom, and is listed with 18 atoms in its primitive cell. On its own mesh of k-points, that structure's gap is zero in r²SCAN (a full calculation may find another magnetic order, and a gap that differs by about 1 eV).", "The Ni₃Te₂ in the mixture lies 14 meV per atom below a measured form, which is in space group P2_1/m (COD 1533591).", "The relaxed crystal is itself among the listed phases, one from OQMD.", "The magnetic order is undecided, since the lowest states are too close to rank with confidence. DFT often gives a metal weak moments that the real one lacks, so this one's may not be real."]}, "run_times": {"relaxation_and_ground_state": ["The learned potential PET-OMat, first guess at the structure, which DFT may not use (9 atoms): 7 s on 4 vCPUs (Intel Xeon).", "r²SCAN single point, 9 runs: from 12 s (9 atoms, 192 k-points, spin-polarised, light settings) to 2.4 min (18 atoms, 96 k-points, spin-polarised, light settings) on 4 vCPUs, summing to 7.7 min.", "r²SCAN single point, 2 runs (18 atoms, 96 k-points, spin-polarised, light settings): 10 to 23 s each on 16 vCPUs (AMD EPYC).", "r²SCAN relaxation (9 atoms, 320 k-points, spin-polarised, 5 steps): 98 s on 4 vCPUs (AMD EPYC 7R43).", "r²SCAN relaxation, 2 runs (9 atoms, 320 k-points, spin-polarised): 17 s (5 steps) and 25 s (4 steps) on 16 vCPUs (AMD EPYC).", "r²SCAN single point with band energies (9 atoms, 648 k-points, bands at 370 k-points, spin-polarised): 43 s on 16 vCPUs (AMD EPYC).", "r²SCAN single point with density of states (9 atoms, 192 k-points, 1,536-point k-mesh for the density of states, spin-polarised): 22 s on 16 vCPUs (AMD EPYC).", "r²SCAN+SOC single point with density of states (9 atoms, 192 k-points, 1,536-point k-mesh for the density of states): 51 s on 16 vCPUs (AMD EPYC).", "Together these used 89 vCPU-minutes."]}}